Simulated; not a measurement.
{"formula": "InAl3As4", "space_group": "P-43m", "property": "a dopant's or impurity's charge states, levels and formation energy", "of": {"defect": "C on As's site"}, "series": ["Guests on As's site in InAl3As4 (P-43m)", "C on As's site in different crystals"], "results": {"r²SCAN": {"method": {"name": "r²SCAN supercell at one k-point, searched from several starting structures in PBEsol, corrected for its size, and set against HSE06's band edges, with the energies of the states that are stable or nearly so from a larger supercell of 96 atoms", "program": "VASP 6.6.1 for the supercells and the alignment of the band edges, and our DFT code for the host's permittivities, gap in HSE06 and competing phases, with our own scripts for the search, the relaxations and the size correction", "known_error": "As it's run here, 23 levels of single acceptors were 0.20 eV from measured ones on average, or 48% of their mean depth, and mostly too deep. It gave no value for 1 more, which may be the harder ones. The tests of the method as it's run here weren't blind: the calculation, and our rules for which values count, were refined after results on those cases had been seen, though nothing was fitted to them. With earlier builds and no larger supercell, a blind test missed our pass mark on 15 acceptors, whose depths were 0.20 eV from measured ones on average (75% of the mean depth), and mostly too large. Formation energies were checked only for 8 interstitial 3d metals in Si, and were 0.43 eV (16%) from measured ones on average, and mostly too low.", "formation_energies": "They are VASP's, all shifted by under 0.01 eV, which is our DFT code's difference from it on single points at a charge of −1, each with its own elements. That is because VASP's PAW files here are lighter."}, "values": {"host_band_gap_in_HSE06_eV": 2.15, "stable_charges": [0, -1], "transition_levels": [{"charges": "0/-1", "rests_on": "a hydrogen-like model with r²SCAN's band mass", "above_valence_band_eV": 0.09, "below_conduction_band_eV": 2.06, "kind": "shallow acceptor"}], "formation_energy_with_fermi_level_at_valence_band_top_eV": {"0": 2.34, "-1": 2.43}, "formation_energy_with_fermi_level_in_mid_gap_eV": 1.35, "growth_for_these_energies": {"favours_the_defect": "most", "chemical_potentials_from_elements_at_0_K_eV": {"C": 0.0, "As": -0.78}, "in_equilibrium_with": ["the phases into which the crystal would decompose, in its place", "elemental C", "elemental In", "solid InAs from the Materials Project"]}}, "bader_charges": {"method": "Bader's partition of r²SCAN's density in our DFT code, on VASP's structures and spins, in units of e. They are usually much smaller than formal charges.", "by_the_cell's_charge": {"−1": {"guest": -2.55, "atom_that_it_replaces": -1.78, "nearest_neighbours": [{"element": "In", "count": 1, "mean_charge": 0.94, "in_the_perfect_crystal": 0.83}, {"element": "Al", "count": 3, "mean_charge": 2.14, "in_the_perfect_crystal": 2.09}]}}}, "second_code": {"method": "Our DFT code repeated the stable states in r²SCAN as single points on VASP's structures and spins, with its own PAW files and its own energies of the elements. It then searched each for a lower electronic state, with the spin free and the atoms held. The structures, the band edges, any change in a larger supercell and any hydrogen-like estimate are taken from the first calculation, so those aren't checked.", "formation_energy_from_the_elements_in_mid_gap": {"VASP_eV": 2.12, "dft_eV": 2.13, "difference_as_percent": 0.2}, "search_by_charge": {"−1": "It found no state more than 0.05 eV lower."}}}, "HSE06": {"method": {"name": "HSE06 supercell at one k-point, with the atoms relaxed from where r²SCAN left them after a search in PBEsol, and corrected for its size, with r²SCAN's changes of energy in a larger supercell of 96 atoms", "program": "Our DFT code, after the semilocal runs in VASP 6.6.1, with our own scripts for the search, the relaxations and the size correction", "known_error": "As it's run here, 22 levels of single acceptors were 0.12 eV from measured ones on average, or 29% of their mean depth. It gave no value for 2 more, which may be the harder ones. The tests of the method as it's run here weren't blind: the calculation, and our rules for which values count, were refined after results on those cases had been seen, though nothing was fitted to them."}, "values": {"host_band_gap_eV": 2.15, "stable_charges": [0, -1], "transition_levels": [{"charges": "0/-1", "rests_on": "a hydrogen-like model with r²SCAN's band mass", "above_valence_band_eV": 0.09, "below_conduction_band_eV": 2.07, "kind": "shallow acceptor"}]}}, "DD-RSH-CAM": {"method": {"name": "DD-RSH-CAM supercell at one k-point, with the atoms relaxed from where r²SCAN left them after a search in PBEsol, and corrected for its size, with r²SCAN's changes of energy in a larger supercell of 96 atoms", "program": "Our DFT code, after the semilocal runs in VASP 6.6.1, with our own scripts for the search, the relaxations and the size correction", "known_error": "As it's run here, 20 levels of single acceptors were 0.53 eV from measured ones on average, or 122% of their mean depth, and mostly too deep. We count that as a miss. It gave no value for 4 more, which may be the harder ones. The tests of the method as it's run here weren't blind: the calculation, and our rules for which values count, were refined after results on those cases had been seen, though nothing was fitted to them."}, "values": {"host_band_gap_eV": 2.26, "stable_charges": [0, -1], "transition_levels": [{"charges": "0/-1", "rests_on": "a hydrogen-like model with r²SCAN's band mass", "above_valence_band_eV": 0.09, "below_conduction_band_eV": 2.17, "kind": "shallow acceptor"}]}}}, "agreement": "The functionals r²SCAN, HSE06 and DD-RSH-CAM agree that this defect can turn negative (an acceptor level), and that it is stable at a charge of 0 and −1. A level counts here however deep it is, and needn't dope the crystal. The one level that can be compared is (0/−1): r²SCAN, HSE06 and DD-RSH-CAM make it shallow by the same hydrogen-like model, and differ by under 1% of the gap. These results aren't independent: the hybrids start from r²SCAN's structures and spins, or from each other's, and try no other charge, and r²SCAN takes HSE06's band edges.", "formation_energy_from_the_elements_in_mid_gap": {"about": "The guest comes from its element at 0 K, and any atom that it replaces returns to its own, so no compound limits their chemical potentials. The Fermi level is in the middle of HSE06's gap, and each method has its own lowest charge there. The elements have r²SCAN's structures and magnetic orders in each method, but for weak moments and moves worth under 0.05 eV, and any change that r²SCAN found in a larger supercell is added in each. Unless it's noted otherwise, the r²SCAN and rev-vdW-DF2 values are VASP's, shifted by our DFT code's difference from it on single points in r²SCAN. The HSE06 value comes from the same code and supercells as its levels, with no dispersion forces. The rev-vdW-DF2 value comes from single points in VASP on r²SCAN's structures and spins, at each charge within 0.5 eV of the lowest in r²SCAN. HSE06's and rev-vdW-DF2's formation energies haven't been checked against measurements.", "r²SCAN": {"program": "VASP, shifted towards our DFT code", "charge": -1, "energy_eV": 2.13}, "HSE06": {"program": "our DFT code", "charge": -1, "energy_eV": 2.26, "by_charge_with_fermi_level_at_valence_band_top_eV": {"−1": 3.34}}, "rev-vdW-DF2": {"program": "VASP, shifted towards our DFT code", "charge": -1, "energy_eV": 1.68}, "agreement": {"on_the_sign": "they agree", "spread_eV": 0.58, "spread_as_percent_of_the_mean_size": 29}}, "explaining_quantities": {"about": "These are for the first supercell, and the charges that came out stable, except those whose energy is only an estimate. Each functional relaxes from the last one's structure, and stops once it's predicted to gain under 8 meV more (16 in r²SCAN, after its first step), so distances may be a few hundredths of an Å off its own minimum, or still the last one's. One k-point can split bonds that should be equal, by as much as 6% for a soft centre in a narrow gap, and so a splitting of that size doesn't show a real distortion. A guest's move off its site may be false too. Orbitals are Kohn–Sham ones at the supercell's one k-point, which misses the band edges, and count from that functional's own valence-band top with no correction for the cell's charge, so they aren't transition levels. The nearest atoms needn't all be bonded.", "host_band_edges_on_r²SCAN's_structure_with_the_mean_potentials_aligned": {"r²SCAN": {"valence_band_top_eV": 0.0, "conduction_band_bottom_eV": 1.87}, "HSE06": {"valence_band_top_eV": -0.21, "conduction_band_bottom_eV": 1.94}}, "host_static_permittivity_in_r²SCAN_principal_values": [11.2, 11.2, 11.2], "r²SCAN": {"moments_and_shares": "within VASP's atomic spheres", "nearest_atoms_of_the_replaced_atom_Å": {"Al": [2.47, 2.47, 2.47], "In": [2.61]}, "by_charge": {"-1": {"no_atom_moved_in_this_functional": true, "nearest_atoms_Å": {"Al": [2.01, 2.02, 2.02], "In": [2.25]}, "guest_off_its_site_Å": 0.04, "largest_move_of_a_host_atom_Å": 0.45, "the_cell's_moment_μB": 0, "highest_filled_orbital": {"eV": -0.3, "percent_on_the_guest": 1}, "lowest_empty_orbital": {"eV": 2.28, "percent_on_the_guest": 0}}}}, "HSE06": {"moments_and_shares": "Hirshfeld's and Voronoi's, in our DFT code", "nearest_atoms_of_the_replaced_atom_Å": {"Al": [2.47, 2.47, 2.47], "In": [2.61]}, "by_charge": {"-1": {"nearest_atoms_Å": {"Al": [2.01, 2.02, 2.02], "In": [2.25]}, "guest_off_its_site_Å": 0.03, "largest_move_of_a_host_atom_Å": 0.45, "the_cell's_moment_μB": 0, "highest_filled_orbital": {"eV": -0.35, "percent_on_the_guest": 1}, "lowest_empty_orbital": {"eV": 2.58, "percent_on_the_guest": 1}}}}, "DD-RSH-CAM": {"moments_and_shares": "Hirshfeld's and Voronoi's, in our DFT code", "nearest_atoms_of_the_replaced_atom_Å": {"Al": [2.47, 2.47, 2.47], "In": [2.61]}, "by_charge": {"-1": {"no_atom_moved_in_this_functional": true, "nearest_atoms_Å": {"Al": [2.01, 2.02, 2.02], "In": [2.25]}, "guest_off_its_site_Å": 0.04, "largest_move_of_a_host_atom_Å": 0.45, "the_cell's_moment_μB": 0, "highest_filled_orbital": {"eV": -0.34, "percent_on_the_guest": 1}, "lowest_empty_orbital": {"eV": 2.67, "percent_on_the_guest": 1}}}}}, "structure": {"host": {"relaxed_in": "r²SCAN", "relaxed_by": "our DFT code", "cell": {"a": 5.781}, "sites": [["In", "1a", 0, 0, 0], ["Al", "3c", 0, 0.5, 0.5], ["As", "4e", 0.2605, 0.2605, 0.2605]], "starting_structure": "an ordered model of a disordered alloy, made by putting other elements into a structure from the Materials Project or the Crystallography Open Database and relaxing it with the learned potential PET-OMat"}, "defect_in_r²SCAN": {"supercell_vectors_Å": [[-5.781, -5.781, 5.781], [-5.781, 5.781, 5.781], [-5.781, 0.0, -11.561]], "the_16_nearest_atoms_from_the_guest_by_charge_Å": {"-1": [["Al", 1.12, -1.24, 1.12], ["Al", 1.12, 1.12, -1.24], ["Al", -1.25, 1.12, 1.12], ["In", -1.3, -1.3, -1.3], ["As", -0.03, 2.69, 2.68], ["As", 2.68, -0.02, 2.69], ["As", 2.69, 2.7, -0.04], ["As", -0.01, -2.94, 2.66], ["As", 2.66, -2.94, -0.01], ["As", 0.01, 2.67, -2.94], ["As", -2.94, 2.68, 0.02], ["As", 2.66, 0.01, -2.96], ["As", -2.95, 0.01, 2.69], ["As", -0.05, -2.96, -2.97], ["As", -2.97, -2.96, -0.04], ["As", -2.97, -0.05, -2.96]]}}}, "notes": {"on all the methods": ["Charges from +1 to −1 were calculated, in a supercell of 48 atoms whose images lie 10.0 Å apart. There, at one mean-value k-point, away from Γ, VASP relaxed 17 defect structures with PBEsol, and then, with r²SCAN, the best at each charge that the defect held. A relaxation stops, often at its first step in the second functional, once it is predicted to gain under 4 meV more in the first or 8 meV in the second (16 after its first step), and that gain is counted. One that runs out of steps may have up to 50 meV left. The size correction (after Kumagai and Oba) uses a static permittivity of 11.2. Of the structures in PBEsol, 4 began from random distortions, at a charge of −1. Where PBEsol left other forms near the best there, the lowest few were relaxed in r²SCAN too. That stage found no clearly lower state that is counted.", "Only the nearest neighbours are listed, so longer bonds may be left out.", "Every value leaves out spin–orbit coupling, which in r²SCAN narrows the host's gap by 0.10 eV (5%).", "The host was relaxed with its symmetry kept. On a coarser k-mesh that both codes took, VASP's gap with the supercell's PAW files differs from our DFT code's in HSE06 by +0.001 eV (+0.0%), and in DD-RSH-CAM by +0.015 eV (+0.7%).", "DD-RSH-CAM's share of exact exchange comes from the electronic permittivity in r²SCAN, and wasn't made self-consistent. Fitted to the screening in the random-phase approximation on r²SCAN's bands, its inverse range is 1.19 Å⁻¹.", "The search can still miss a lower structure. In 91 settled defects of a random sample, twelve further random starting structures at each charge that they held lowered the least energy at some Fermi level by over 0.1 eV in 11, in r²SCAN's first supercell. The median of those falls was 0.4 eV (17% of the gap), and the largest 1.9 eV. Counting unstable charges too, 27 of 424 states fell by over 0.1 eV. This record's values include no such further random structures.", "To scale any error here, 0.1 eV is 4.6% of this crystal's gap in HSE06. The tests and other runs of ours that the methods' notes cite mostly used earlier builds of the programs."], "on r²SCAN": ["Aligned by the mean electrostatic potential, HSE06's valence-band top lies 0.21 eV below r²SCAN's, and its conduction-band bottom 0.07 eV above r²SCAN's, whose gap is 1.87 eV with the supercell's settings. Unless it is said below, a deep level stays put while those edges move, so its depth changes by that edge's shift.", "With r²SCAN, VASP also relaxed the states that are stable or nearly so in a larger supercell, of 96 atoms whose images lie 14.2 Å apart, and corrected them likewise. That changed their energies by −0.03 eV at −1. The results include those changes, while the structures are the first cell's. Any other charge takes the change of the nearest one that was repeated. Counting from the valence-band top, the first cell alone gave (0/−1) shallow, about 0.086 eV from the valence-band top by a hydrogen-like model.", "The level (0/−1) is shallow: no deeper state of its hole was found by a search that began in PBEsol, and a hydrogen-like model with a calculated band mass of 0.8 free-electron masses binds it by roughly 0.086 eV.", "At a charge of −1, it has 3 Al at 2.01 Å and 1 In at 2.25 Å, where As had 3 Al at 2.47 Å and 1 In at 2.61 Å.", "These energies put the crystal 11 meV per atom above its competing phases of other formulas, which is within the functional's error, so it is taken as level with them, which narrows the chemical potentials' range or fixes them.", "With the Fermi level at the valence-band top, the formation energy is 3.90 eV at a charge of +1. By these runs that charge is never stable, and in a larger cell the defect may not keep it.", "The chemical potentials rest on energies at 0 K in r²SCAN, by our DFT code, of the elements, the host and any competing phases, each relaxed within its symmetry and searched for lower magnetic states in small cells. Those phases were picked from lists of known and predicted crystals by earlier calculations and learned potentials' estimates, so one may have been missed. Unmeasured cells that seem to be only the host with a little of the guest weren't counted."], "on HSE06": ["Our DFT code then relaxed the perfect cell and three of the defect's structures in HSE06, on the same lattice. The perfect cell's atoms hardly moved. The valence-band top and the gap of 2.15 eV are HSE06's by our DFT code for the crystal's own cell, whose atoms were relaxed likewise, but on a k-mesh and with its symmetry kept. That hardly changed the gap.", "At each structure's end our DFT code searched for a lower electronic state, with the net spin free. The atoms were held in that search, so it can miss a state that is lower only once they have moved. For the states that count it found none more than 0.03 eV lower.", "With r²SCAN, VASP also relaxed the states that are stable or nearly so in a larger supercell, of 96 atoms whose images lie 14.2 Å apart, and corrected them likewise. That changed their energies by −0.03 eV at −1. HSE06 wasn't run in that cell, and its energies at those charges are given the same changes. Any other charge takes the change of the nearest one that was repeated.", "As the Fermi level rises through the gap, the defect's charge goes from 0 to −1. (0/−1) is shallow: no deeper state of its hole was found, and a hydrogen-like model with a calculated band mass of 0.8 free-electron masses binds it by roughly 0.086 eV. No positive state was found to be stable in the gap.", "Counting from the valence-band top, the study from r²SCAN's energies, in the same gap, has (0/−1) shallow, about 0.086 eV from the valence-band top by a hydrogen-like model.", "At a charge of −1, it has 3 Al at 2.02 Å and 1 In at 2.25 Å, where As had 3 Al at 2.47 Å and 1 In at 2.61 Å.", "In HSE06 some of the charge is in a band at a charge of 0, so that state is left out.", "The defect's own relaxation in HSE06 gained 0.01 eV at +1 and 0.00 eV at −1.", "These further numbers aren't settled. A state at a charge of 0 isn't counted, since some of the charge is in a band. If it is counted, then by HSE06's own states, at +1, 0 and −1, (0/−1) lies 0.12 eV inside the valence band. The energy of so spread a hole depends on the cell. At its one k-point, the perfect crystal's highest filled level lies 0.48 eV below the valence-band top, and the hole gains up to 0.11 eV by exchange with itself.", "A shallow level's depth isn't the hybrid's own, since the model takes the mass and permittivity that the study in r²SCAN used."], "on DD-RSH-CAM": ["Our DFT code then relaxed the perfect cell and three of the defect's structures in DD-RSH-CAM, on the same lattice. The perfect cell's atoms hardly moved. The valence-band top and the gap of 2.26 eV are DD-RSH-CAM's by our DFT code for the crystal's own cell, whose atoms were relaxed likewise, but on a k-mesh and with its symmetry kept. That hardly changed the gap. DD-RSH-CAM's share of exact exchange falls from 100% at short range to 11% at long range, which is the inverse of the crystal's electronic permittivity, and is half way between at 0.4 Å.", "At each structure's end our DFT code searched for a lower electronic state, with the net spin free. The atoms were held in that search, so it can miss a state that is lower only once they have moved. For the states that count it found none more than 0.03 eV lower.", "With r²SCAN, VASP also relaxed the states that are stable or nearly so in a larger supercell, of 96 atoms whose images lie 14.2 Å apart, and corrected them likewise. That changed their energies by −0.03 eV at −1. DD-RSH-CAM wasn't run in that cell, and its energies at those charges are given the same changes. Any other charge takes the change of the nearest one that was repeated.", "As the Fermi level rises through the gap, the defect's charge goes from 0 to −1. (0/−1) is shallow: no deeper state of its hole was found, and a hydrogen-like model with a calculated band mass of 0.8 free-electron masses binds it by roughly 0.086 eV. No positive state was found to be stable in the gap.", "Counting from the valence-band top, the study from r²SCAN's energies, in HSE06's gap of 2.2 eV, has (0/−1) shallow, about 0.086 eV from the valence-band top by a hydrogen-like model.", "At a charge of −1, it has 3 Al at 2.01 Å and 1 In at 2.25 Å, where As had 3 Al at 2.47 Å and 1 In at 2.61 Å.", "In DD-RSH-CAM some of the charge is in a band at a charge of 0, so that state is left out.", "The defect's own relaxation in DD-RSH-CAM gained 0.01 eV at +1 and 0.00 eV at −1.", "These further numbers aren't settled. A state at a charge of 0 isn't counted, since some of the charge is in a band. If it is counted, then by DD-RSH-CAM's own states, at +1, 0 and −1, (0/−1) lies 0.03 eV inside the valence band. The energy of so spread a hole depends on the cell. At its one k-point, the perfect crystal's highest filled level lies 0.48 eV below the valence-band top, and the hole gains up to 0.20 eV by exchange with itself.", "A shallow level's depth isn't the hybrid's own, since the model takes the mass and permittivity that the study in r²SCAN used."]}, "run_times": ["HSE06 single point, with a search for lower states, in our DFT code (48 atoms): 412 s on 8 vCPUs (Intel Xeon).", "HSE06 relaxation, with a search for lower states, in our DFT code, 4 runs (48 atoms): 148 to 426 s each on 8 vCPUs (AMD EPYC, Intel Xeon).", "HSE06 band edges of the host in our DFT code, 2 runs (8 atoms): 9 to 19 s each on 16 vCPUs (AMD EPYC, Intel Xeon).", "HSE06 relaxation of the host's own cell in our DFT code (8 atoms): 13 s on 8 vCPUs (AMD EPYC).", "DD-RSH-CAM single point, with a search for lower states, in our DFT code (48 atoms): 655 s on 8 vCPUs (Intel Xeon).", "DD-RSH-CAM relaxation, with a search for lower states, in our DFT code, 4 runs (48 atoms): 129 to 1,086 s each on 8 vCPUs (AMD EPYC, Intel Xeon).", "DD-RSH-CAM band edges of the host in our DFT code, 2 runs (8 atoms): 11 to 12 s each on 16 vCPUs (AMD EPYC).", "DD-RSH-CAM relaxation of the host's own cell in our DFT code (8 atoms): 19 s on 8 vCPUs (AMD EPYC).", "HSE06 single point of a reference in our DFT code, 2 runs (2 to 4 atoms): 16 to 54 s each on 8 vCPUs (AMD EPYC).", "r²SCAN single point, with a search for lower states, in our DFT code, 2 runs (48 atoms): 33 to 53 s each on 8 vCPUs (AMD EPYC, Intel Xeon).", "r²SCAN single point of a reference in our DFT code, 2 runs (2 to 4 atoms): 4 to 5 s each on 8 vCPUs (AMD EPYC)."]}